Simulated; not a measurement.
{"formula": "Y2Pt5Ga", "space_group": "I4mm", "property": "plasma frequency and Fermi velocity", "method": {"name": "r²SCAN", "program": "The DFT code and BoltzTraP2 26.3.1", "known_error": "In our tests on 28 metals, its plasma frequencies missed the measured ones by 13% in the median and were mostly too high, most of all in the magnets Fe and FeSn, at 1.7 and 2.6 times the measured."}, "notes": ["BoltzTraP2 interpolated the bands from 349 irreducible k-points. The sums over the Fermi surface are at 300 K, without spin–orbit coupling. The plasma frequency is Drude's, unscreened. All electrons are taken to have one mean free path λ, which isn't calculated. Correlations that make electrons heavier are left out."], "structure": {"cell": {"a": 5.867, "c": 8.314}, "sites": [["Y", "4b", 0, 0.5, 0], ["Pt", "2a", 0, 0, 0.0019], ["Pt", "8c", 0.2392, 0.2392, 0.2557], ["Ga", "2a", 0, 0, 0.5986]], "relaxed_in": "r²SCAN", "starting_structure": "a calculated one from the Alexandria database"}, "values": {"plasma_frequency_eV": 3.37, "rms_fermi_velocity_1e5_m_per_s": 5.27, "resistivity_times_mean_free_path_1e-16_ohm_m2": 24.2, "lowest_plasma_frequency_eV": 3.31, "highest_plasma_frequency_eV": 3.48, "resistivity_times_mean_free_path_along_best_axis_1e-16_ohm_m2": 22.0, "resistivity_times_mean_free_path_along_worst_axis_1e-16_ohm_m2": 25.4}, "ground_state": {"method": "r²SCAN", "program": "dft", "energy_above_hull_meV_per_atom": 106, "magnetic_order": "none"}, "notes_on_the_results": {"notes": ["The plasma frequency is 3.31 eV in the ab plane and 3.48 along c, with a root mean square of 3.37. On their own k-mesh, these sums have 0.28 states per eV and atom at the Fermi level.", "The resistivity times λ is 25.4 × 10⁻¹⁶ Ω m² in the ab plane and 22.0 along c, with a harmonic mean of 24.2."]}, "run_times": {"this_property": ["r²SCAN single point with band energies, 2 runs (8 atoms, 7×7×7 k-mesh): 22 s (bands at 59 k-points) and 46 s (bands at 126 k-points) on 4 vCPUs (Intel Xeon).", "r²SCAN single point with band energies, 3 runs (8 atoms, 7×7×7 k-mesh): from 12 s (bands at 320 k-points) to 53 s (bands at 349 k-points) on 16 vCPUs, summing to 86 s.", "BoltzTraP2, band interpolation and Boltzmann transport, 3 runs (8 atoms, 5 bands): from 8 s (349 irreducible k-points) to 9 s (126 irreducible k-points) on 4 vCPUs (AMD EPYC), summing to 26 s.", "Together these used 29 vCPU-minutes."]}}